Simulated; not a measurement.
{"formula": "Pd2PtBi4", "space_group": "C2/m", "property": "optical response and colour of a metal", "method": {"name": "r²SCAN+rVV10", "program": "dft", "known_error": "In our tests on 21 metals, its reflectance near 633 nm missed the measured one by 4 percentage points in the median, but by 19 to 28 in copper, TiN and AuAl₂, and in an earlier test by 38 in VN."}, "notes": ["The spectrum is that of independent particles, without local fields or spin–orbit coupling. The free electrons' damping isn't calculated, but taken as 0.1 eV. The transitions between bands are smeared by 0.1 eV, and their lifetimes, which would smooth peaks and dips, are left out.", "A reflectance is a flat surface's at normal incidence, and the colour is that of its mirror reflection in daylight. They and ε are means over polarisations. The film is free-standing and has that mean ε, and the sunlight is AM1.5G. The sphere is far smaller than the wavelength, and a value for a range is a mean over photon energy.", "The lowest plasmon is taken as the first energy at which ε₁ rises through zero with an ε₂ under 2, or under 5 if that zero is sharp. The strongest peak of energy loss can lie far higher. Over 8 eV ε₁ often grazes zero, so the plasmon can be many eV wide, and another zero could have counted. Its energy hasn't been tested against measurement."], "values": {"unscreened_plasma_energy_of_free_electrons_eV": 5.4, "least_unscreened_plasma_energy_over_polarisations_eV": 4.45, "polarisation_of_plasmon_and_onset": "in the direction in which the crystal conducts best", "lowest_plasmon_eV": 15.31, "interband_onset_eV": null, "reflectance_percent": {"450 nm": 61, "550 nm": 68, "633 nm": 72, "650 nm": 72}, "permittivity_at_633_nm": {"ε1": -17, "ε2": 21}, "interband_ε2": {"0.5 eV": 85, "0.75 eV": 71, "1 eV": 61, "1.25 eV": 41, "1.5 eV": 31, "2 eV": 20, "3 eV": 11, "5 eV": 5.6}, "plasmonic_quality_−ε1/ε2_at_633_nm": 0.77, "colour_CIELAB": {"L*": 86, "a*": 0, "b*": 6, "C*": 6}, "sunlight_absorbed_by_an_opaque_piece_percent": 29, "daylight_through_a_10_nm_film_percent": 23, "width_of_hyperbolic_range_eV": 0.0, "absorption_of_a_small_sphere_in_water_um2_per_um3": {"400 to 700 nm": 16, "700 to 1350 nm": 3.2}, "mean_interband_ε2_from_800_to_2500_nm": 56}, "structure": {"cell": {"a": 13.192, "b": 4.212, "c": 7.115, "beta": 120.98}, "sites": [["Pd", "4i", 0.2568, 0, 0.2771], ["Pt", "2a", 0, 0, 0], ["Bi", "4i", 0.1143, 0, 0.4619], ["Bi", "4i", 0.3707, 0, 0.0353]], "relaxed_in": "r²SCAN+rVV10", "starting_structure": "a calculated one from the Alexandria database"}, "ground_state": {"method": "r²SCAN+rVV10", "program": "dft", "energy_above_hull_meV_per_atom": 46, "magnetic_order": "none"}, "notes_on_the_results": {"notes": ["The free electrons' plasma energy is 5.40 eV (6.2 along b, 5.4 along c and 4.5 perpendicular to the bc plane). The plasmon is given for light polarised in the direction in which the crystal conducts best. With the transitions between bands, the lowest plasmon lies at 15.31 eV, where that polarisation's ε₁ rises through zero and ε₂, with the free electrons' part, is 0.99.", "For light polarised in the direction in which the crystal conducts best, the ε₂ of the transitions between bands is already over 1 at 0.3 eV, the lowest energy that is looked at, so no onset is given. A clear window, in which it stays under 1 just above the plasmon, is looked for only where the plasmon lies under 5 eV.", "At 633 nm, by axis, ε is −21 + 20i at 14° from a, −18 + 20i along b and −11 + 23i at 45° from c. Depending on the polarisation, the reflectance runs from 66 to 76%, a contrast of 10 points.", "The absorption of a small sphere of it in water has no strong, clear peak between 0.5 and 5 eV, but rises to 95 μm² per μm³ by 5 eV. The sphere's plasmon needs ε₁ near −3.5 and a small ε₂."]}, "run_times": {"this_property": ["r²SCAN+rVV10 single point with independent-particle optics (7 atoms, 360 k-points, 122 bands, k·p interpolation between the k-points): 67 s on 16 vCPUs (Intel Xeon)."]}}